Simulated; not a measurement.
{"formula": "Ba2Ag3InSn4", "space_group": "P-4m2", "property": "Mössbauer parameters", "of": {"nucleus": "119Sn"}, "method": {"name": "r²SCAN", "program": "dft", "known_error": "In our tests its isomer shifts missed 27 measured ones by 0.12 mm/s on average, and its splittings were typically a quarter off, and too large for tin(II)."}, "notes": ["The parameters are for atoms at rest. Velocities are for the γ ray of 23.87 keV. The splitting has the sign of eQVzz, for the excited level's tabulated quadrupole moment Q of −132 mb (Stone, IAEA, INDC(NDS)-0833, 2021). A site's number counts its element's sites in the structure's order.", "The isomer shift is against CaSnO₃ or SnO₂, from the density at the nucleus by a straight line that is fitted to the measured shifts of 27 sites. How well it ranks similar crystals hasn't been tested.", "Spin–orbit coupling is left out, which can move the gradients at and beside In and Sn. In our tests it moved some heavy elements' by next to nothing, and Bi's in Bi₂Se₃ by over half."], "structure": {"cell": {"a": 4.783, "c": 12.037}, "sites": [["Ba", "2g", 0, 0.5, 0.2514], ["Ag", "1a", 0, 0, 0], ["Ag", "2g", 0, 0.5, 0.6312], ["In", "1b", 0.5, 0.5, 0], ["Sn", "1c", 0.5, 0.5, 0.5], ["Sn", "1d", 0, 0, 0.5], ["Sn", "2g", 0, 0.5, 0.8609]], "relaxed_in": "r²SCAN", "starting_structure": "a calculated one from the Alexandria database"}, "values": {"sites": {"Sn1": {"isomer_shift_mm_per_s": 2.24, "quadrupole_splitting_mm_per_s": 1.57, "Vzz_1e21_V_per_m2": -18.9, "asymmetry": 0, "Vzz_axis": "along c"}, "Sn2": {"isomer_shift_mm_per_s": 2.25, "quadrupole_splitting_mm_per_s": 1.54, "Vzz_1e21_V_per_m2": -18.5, "asymmetry": 0, "Vzz_axis": "along c"}, "Sn3": {"isomer_shift_mm_per_s": 1.97, "quadrupole_splitting_mm_per_s": -0.48, "Vzz_1e21_V_per_m2": 5.79, "asymmetry": 0.13, "Vzz_axis": "at right angles to c"}}, "mean_isomer_shift_mm_per_s": 2.11}, "ground_state": {"method": "r²SCAN", "program": "dft", "energy_above_hull_meV_per_atom": 0, "magnetic_order": "none"}, "notes_on_the_results": {"notes": ["By Löwdin's projections, Sn1's valence shell holds 1.55 s and 2.85 p electrons, of which the p orbital along the axis of Vzz holds 1.14 electrons, and the two across it 0.86 each on average; Sn2's valence shell holds 1.56 s and 2.84 p electrons, of which the p orbital along the axis of Vzz holds 1.13 electrons, and the two across it 0.85 each on average; Sn3's valence shell holds 1.38 s and 3.03 p electrons, of which the p orbital along the axis of Vzz holds 0.90 electrons, and the two across it 1.07 each on average. These counts move charge from anions to cations, so they compare only between sites with like neighbours, and to about 0.03 electron. In our tests such counts followed large changes of a gradient, but not always those of about 10%. In a few test crystals an s electron was worth about +3.6 mm/s of shift, and a p electron −0.4."]}, "run_times": {"this_property": ["r²SCAN single point with electric field gradients, 2 runs (10 atoms): 19 s (726 k-points) and 30 s (1,440 k-points) on 16 vCPUs (AMD EPYC).", "r²SCAN single point (10 atoms, 324 k-points): 45 s on 4 vCPUs (AMD EPYC).", "Together these used 16 vCPU-minutes."]}}